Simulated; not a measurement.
{"formula": "CdRuF6", "space_group": "R-3", "property": "magnetic ordering temperature, exchange couplings and magnons", "method": {"name": "r²SCAN fit to collinear orders' energies, with a classical Monte Carlo", "program": "The DFT code and UppASD 6.0.2", "known_error": "On insulators in our tests, it came within a quarter of the measured ordering temperature for 8 of 17, and was mostly too high."}, "notes": ["These values belong to the calculated collinear order, which may well not be the real one, and another order would have others.", "The couplings are from the energies of collinear orders, with the relaxed crystal held. 18 runs were made, in cells of up to 32 atoms. The k-meshes have 48 to 98 points. The order's distortion, which is averaged out of the structure, is left out of these runs too. It lowers the calculated order, so the model can understate that order's stability and its ordering temperature.", "The Curie–Weiss temperature is much rougher than an ordering temperature, and can have the wrong sign where couplings compete.", "With the same couplings, quantum spins S would have mean-field and Curie–Weiss temperatures (S + 1)/S times as large as these classical ones.", "The remaining notes are on the crystal's structure and ground state.", "r²SCAN can choose the wrong magnetic order, or give one to a crystal that really has none."], "caution": "Some of these results are doubtful; see the notes after them.", "structure": {"cell": {"a": 5.136, "c": 14.68}, "sites": [["Cd", "3a", 0, 0, 0], ["Ru", "3b", 0, 0, 0.5], ["F", "18f", -0.0024, 0.3009, 0.5776]], "relaxed_in": "r²SCAN", "starting_structure": "a calculated one, made by putting other elements into a structure from the Materials Project or the Crystallography Open Database and relaxing it with the learned potential PET-OMat"}, "values": {"curie_temperature_K": null}, "ground_state": {"method": "r²SCAN", "program": "dft", "energy_above_hull_meV_per_atom": 0, "magnetic_order": "ferromagnetic", "kind_of_order_is_decided_in_this_method": false}, "notes_on_the_results": {"notes": ["Those differ slightly, which adds to the error of any difference between the runs, and can by itself fail a check.", "The fit is too poor for any of the figures below to be given as a value. Such a misfit comes from couplings of more than two spins, from orbitals that are filled differently in different orders, or from longer couplings than could be fitted.", "They are fitted to E = −Σ J e·e over pairs of unit vectors, so a positive J favours parallel spins. There are 6 couplings, out to 9.2 Å, which take in those of longer bonds. Of the couplings, 3 are too small to tell from none, and taken as none. The fit misses the energies by 0.64 meV per spin, where those energies span 6.2 meV per spin. The spins are Ru 2.0 μB, by the orders' net moments.", "The chief couplings in meV, each with the first atom's number of such neighbours: Ru–Ru +0.42 (6 at 7.69 Å), −0.60 (6 at 8.90 Å), +0.46 (6 at 9.25 Å).", "All of one atom's couplings add up to: Ru +1.67 meV.", "Cooled in UppASD, the model ends in a spiral with a period of about 8.0 Å, 0.93 meV per spin below this order. That gain is 52.8% of the cooled state's energy. In that state the Ru–Ru pairs at 7.69 Å that are parallel in this order have a mean cosine of +0.14, and the Ru–Ru pairs at 8.90 Å that are parallel in this order have a mean cosine of −0.43. The gain is under twice what the fit misses its own energies by, so it doesn't show which state is really lower.", "In a classical Monte Carlo (UppASD) the cooled state orders at 7.2 K, against 13 K in mean field. That state isn't the collinear order that was calculated. The order's stiffness depends on distant couplings, which stand in for all longer ones, so the Monte Carlo's figure is rough. The Curie–Weiss temperature is +6.5 K for these classical spins.", "The remaining notes are on the crystal's structure and ground state.", "The magnetic order is undecided, since the lowest states are too close to rank with confidence.", "A distortion to a lower symmetry strains the crystal by up to 1.1% and shifts atoms by up to 0.03 Å, which is averaged out in the structure that is given.", "Without a U, the gap in r²SCAN of a compound with moments on an open d shell can be several times too narrow.", "The ground state leaves out spin–orbit coupling, which is strong on Ru, and can change or remove the moments, and with them the order and any gap."]}, "run_times": {"this_property": ["r²SCAN single point, 2 runs (16 atoms, 98 k-points, spin-polarised): 42 to 66 s each on 4 vCPUs (Intel Xeon).", "r²SCAN single point, 16 runs (spin-polarised): from 9 s (16 atoms, 80 k-points) to 80 s (32 atoms, 48 k-points) on 16 vCPUs, summing to 12 min.", "UppASD, classical Heisenberg Monte Carlo temperature scan with the model's ground state (1 spin and 9 couplings per cell, supercells of some thousands of spins): 2.3 min on 16 vCPUs (AMD EPYC).", "Together these used 4.0 vCPU-hours."]}}